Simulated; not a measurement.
{"series": "Ions by the loss of Me from MMe(NMe2)2, in the gas", "what_changes": "the central atom, M", "about": "These values are gathered from the members' own records, and the series may have further members that aren't given here. A pair of members is compared in the methods that have both. The methods disagree on it if two put it in opposite orders, each by more than any stated margin, and it's otherwise too close to tell if one is within that margin. Signs are counted likewise. A percentage is null where the mean size is within the margin. Agreement between methods doesn't show that they're right.", "quantities": [{"quantity": "the threshold at 0 K of dissociative attachment, with the electron on what is lost, in eV", "methods_and_checks": ["A threshold is the least energy that an electron has to bring for the parts at rest, with no barrier or resonance calculated, and a negative one means that the step gives out energy. Single points in PySCF, in a triple-zeta basis with diffuse functions (quadruple zeta for CCSD(T)), on ωB97X-D3(BJ) structures, with a shared spin–orbit shift and, unless the value is vertical, zero-point energy. A member may never have been made. Each ion has the lowest form that any start reached. Other isomers weren't searched for, and may lie lower. Thresholds of attachment aren't checked against measurements."], "members": [{"member": "e⁻ + HfMe(NMe2)2 → Hf(NMe2)2 + CH3⁻", "ωB97M-V": 2.86, "PBE0-D3(BJ)": 3.13, "r²SCAN-D4": 3.31, "B2GP-PLYP-D3(BJ)": 2.96}, {"member": "e⁻ + BMe(NMe2)2 → B(NMe2)2 + CH3⁻", "ωB97M-V": 4.32, "PBE0-D3(BJ)": 4.2, "r²SCAN-D4": 4.04, "B2GP-PLYP-D3(BJ)": 4.22, "CCSD(T)": 4.21}, {"member": "e⁻ + AlMe(NMe2)2 → Al(NMe2)2 + CH3⁻", "ωB97M-V": 3.69, "PBE0-D3(BJ)": 3.53, "r²SCAN-D4": 3.43, "B2GP-PLYP-D3(BJ)": 3.58, "CCSD(T)": 3.55}, {"member": "e⁻ + GaMe(NMe2)2 → Ga(NMe2)2 + CH3⁻", "ωB97M-V": 3.26, "PBE0-D3(BJ)": 3.25, "r²SCAN-D4": 3.11, "B2GP-PLYP-D3(BJ)": 3.28}, {"member": "e⁻ + InMe(NMe2)2 → In(NMe2)2 + CH3⁻", "ωB97M-V": 2.68, "PBE0-D3(BJ)": 2.6, "r²SCAN-D4": 2.38, "B2GP-PLYP-D3(BJ)": 2.64}, {"member": "e⁻ + SiMe(NMe2)2 → Si(NMe2)2 + CH3⁻", "ωB97M-V": 1.59, "PBE0-D3(BJ)": 1.94, "r²SCAN-D4": 1.93, "B2GP-PLYP-D3(BJ)": 1.76, "CCSD(T)": 1.64}, {"member": "e⁻ + SnMe(NMe2)2 → Sn(NMe2)2 + CH3⁻", "ωB97M-V": 0.9, "PBE0-D3(BJ)": 1.06, "r²SCAN-D4": 1.05, "B2GP-PLYP-D3(BJ)": 0.87}], "agreement": {"margin": 0.05, "all methods": {"on_each_member's_sign": {"agree": 7, "disagree": 0}, "on_each_pair's_order": {"agree": 20, "disagree": 1}}, "PBE0-D3(BJ) against ωB97M-V": {"on_each_member's_sign": {"agree": 7, "disagree": 0}, "on_each_pair's_order": {"agree": 21, "disagree": 0}, "mean_difference": 0.0586, "mean_absolute_difference_as_percent_of_the_mean_size": 6.0, "mean_absolute_difference_in_changes_between_members_as_percent_of_their_mean_size": 17.0}, "r²SCAN-D4 against ωB97M-V": {"on_each_member's_sign": {"agree": 7, "disagree": 0}, "on_each_pair's_order": {"agree": 20, "disagree": 1}, "mean_difference": -0.00714, "mean_absolute_difference_as_percent_of_the_mean_size": 10.0, "mean_absolute_difference_in_changes_between_members_as_percent_of_their_mean_size": 25.9}, "B2GP-PLYP-D3(BJ) against ωB97M-V": {"on_each_member's_sign": {"agree": 7, "disagree": 0}, "on_each_pair's_order": {"agree": 21, "disagree": 0}, "mean_difference": 0.00143, "mean_absolute_difference_as_percent_of_the_mean_size": 3.0, "mean_absolute_difference_in_changes_between_members_as_percent_of_their_mean_size": 8.6}, "CCSD(T) against ωB97M-V": {"on_each_member's_sign": {"agree": 3, "disagree": 0}, "on_each_pair's_order": {"agree": 3, "disagree": 0}, "mean_difference": -0.0667, "mean_absolute_difference_as_percent_of_the_mean_size": 3.1, "mean_absolute_difference_in_changes_between_members_as_percent_of_their_mean_size": 7.0}}}, {"quantity": "the threshold at 0 K of dissociative ionisation, in eV", "methods_and_checks": ["A threshold is the least energy that an electron has to bring for the parts at rest, with no barrier or resonance calculated, and a negative one means that the step gives out energy. Single points in PySCF, in a triple-zeta basis with diffuse functions (quadruple zeta for CCSD(T)), on ωB97X-D3(BJ) structures, with a shared spin–orbit shift and, unless the value is vertical, zero-point energy. A member may never have been made. Each ion has the lowest form that any start reached. Other isomers weren't searched for, and may lie lower. The check that follows covers only the members that are marked as within it. On 16 measured thresholds of dissociative ionisation (of halomethanes, three hydrides and three carbonyls), ωB97M-V is off by a mean of 0.25 eV (2.1%), which passes the limit of 3% that was set beforehand, as do its trends."], "members": [{"member": "e⁻ + HfMe(NMe2)2 → Hf(NMe2)2⁺ + CH3 + 2 e⁻", "ωB97M-V": 8.79, "PBE0-D3(BJ)": 8.67, "r²SCAN-D4": 8.62, "B2GP-PLYP-D3(BJ)": 8.63}, {"member": "e⁻ + BMe(NMe2)2 → B(NMe2)2⁺ + CH3 + 2 e⁻", "ωB97M-V": 9.18, "PBE0-D3(BJ)": 9.15, "r²SCAN-D4": 9.0, "B2GP-PLYP-D3(BJ)": 9.02, "CCSD(T)": 9.2}, {"member": "e⁻ + AlMe(NMe2)2 → Al(NMe2)2⁺ + CH3 + 2 e⁻", "ωB97M-V": 9.89, "PBE0-D3(BJ)": 9.83, "r²SCAN-D4": 9.73, "B2GP-PLYP-D3(BJ)": 9.74, "CCSD(T)": 9.87}, {"member": "e⁻ + GaMe(NMe2)2 → Ga(NMe2)2⁺ + CH3 + 2 e⁻", "ωB97M-V": 9.51, "PBE0-D3(BJ)": 9.41, "r²SCAN-D4": 9.31, "B2GP-PLYP-D3(BJ)": 9.37}, {"member": "e⁻ + InMe(NMe2)2 → In(NMe2)2⁺ + CH3 + 2 e⁻", "note": "The methods disagree on the spin of In(NMe2)2⁺: the triplet is lower in r²SCAN-D4, by up to 0.07 eV. The relaxed In(NMe2)2⁺ is taken as the singlet in every method.", "ωB97M-V": 9.1, "PBE0-D3(BJ)": 8.94, "r²SCAN-D4": 8.8, "B2GP-PLYP-D3(BJ)": 8.92}, {"member": "e⁻ + SiMe(NMe2)2 → Si(NMe2)2⁺ + CH3 + 2 e⁻", "ωB97M-V": 9.2, "PBE0-D3(BJ)": 9.2, "r²SCAN-D4": 9.03, "B2GP-PLYP-D3(BJ)": 9.09, "CCSD(T)": 9.22}, {"member": "e⁻ + SnMe(NMe2)2 → Sn(NMe2)2⁺ + CH3 + 2 e⁻", "ωB97M-V": 8.07, "PBE0-D3(BJ)": 7.95, "r²SCAN-D4": 7.81, "B2GP-PLYP-D3(BJ)": 7.89}], "agreement": {"margin": 0.05, "all methods": {"on_each_member's_sign": {"agree": 7, "disagree": 0}, "on_each_pair's_order": {"agree": 20, "disagree": 0, "too_close_to_tell": 1}}, "PBE0-D3(BJ) against ωB97M-V": {"on_each_member's_sign": {"agree": 7, "disagree": 0}, "on_each_pair's_order": {"agree": 20, "disagree": 0, "too_close_to_tell": 1}, "mean_difference": -0.0843, "mean_absolute_difference_as_percent_of_the_mean_size": 0.9, "mean_absolute_difference_in_changes_between_members_as_percent_of_their_mean_size": 10.3}, "r²SCAN-D4 against ωB97M-V": {"on_each_member's_sign": {"agree": 7, "disagree": 0}, "on_each_pair's_order": {"agree": 20, "disagree": 0, "too_close_to_tell": 1}, "mean_difference": -0.206, "mean_absolute_difference_as_percent_of_the_mean_size": 2.3, "mean_absolute_difference_in_changes_between_members_as_percent_of_their_mean_size": 9.0}, "B2GP-PLYP-D3(BJ) against ωB97M-V": {"on_each_member's_sign": {"agree": 7, "disagree": 0}, "on_each_pair's_order": {"agree": 20, "disagree": 0, "too_close_to_tell": 1}, "mean_difference": -0.154, "mean_absolute_difference_as_percent_of_the_mean_size": 1.7, "mean_absolute_difference_in_changes_between_members_as_percent_of_their_mean_size": 4.3}, "CCSD(T) against ωB97M-V": {"on_each_member's_sign": {"agree": 3, "disagree": 0}, "on_each_pair's_order": {"agree": 2, "disagree": 0, "too_close_to_tell": 1}, "mean_difference": 0.00667, "mean_absolute_difference_as_percent_of_the_mean_size": 0.2, "mean_absolute_difference_in_changes_between_members_as_percent_of_their_mean_size": 5.6}}}, {"quantity": "the threshold at 0 K of dissociative attachment, with the electron on what remains, in eV", "methods_and_checks": ["A threshold is the least energy that an electron has to bring for the parts at rest, with no barrier or resonance calculated, and a negative one means that the step gives out energy. Single points in PySCF, in a triple-zeta basis with diffuse functions (quadruple zeta for CCSD(T)), on ωB97X-D3(BJ) structures, with a shared spin–orbit shift and, unless the value is vertical, zero-point energy. A member may never have been made. Each ion has the lowest form that any start reached. Other isomers weren't searched for, and may lie lower. Thresholds of attachment aren't checked against measurements."], "members": [{"member": "e⁻ + HfMe(NMe2)2 → Hf(NMe2)2⁻ + CH3", "ωB97M-V": 3.01, "PBE0-D3(BJ)": 2.98, "r²SCAN-D4": 2.93, "B2GP-PLYP-D3(BJ)": 2.97}, {"member": "e⁻ + BMe(NMe2)2 → B(NMe2)2⁻ + CH3", "ωB97M-V": 4.38, "PBE0-D3(BJ)": 4.36, "r²SCAN-D4": 4.14, "B2GP-PLYP-D3(BJ)": 4.34, "CCSD(T)": 4.26}, {"member": "e⁻ + AlMe(NMe2)2 → Al(NMe2)2⁻ + CH3", "ωB97M-V": 2.46, "PBE0-D3(BJ)": 2.36, "r²SCAN-D4": 2.26, "B2GP-PLYP-D3(BJ)": 2.46, "CCSD(T)": 2.38}, {"member": "e⁻ + GaMe(NMe2)2 → Ga(NMe2)2⁻ + CH3", "ωB97M-V": 1.63, "PBE0-D3(BJ)": 1.62, "r²SCAN-D4": 1.42, "B2GP-PLYP-D3(BJ)": 1.66}, {"member": "e⁻ + InMe(NMe2)2 → In(NMe2)2⁻ + CH3", "ωB97M-V": 0.68, "PBE0-D3(BJ)": 0.61, "r²SCAN-D4": 0.36, "B2GP-PLYP-D3(BJ)": 0.59}, {"member": "e⁻ + SnMe(NMe2)2 → Sn(NMe2)2⁻ + CH3", "ωB97M-V": 0.5, "PBE0-D3(BJ)": 0.49, "r²SCAN-D4": 0.37, "B2GP-PLYP-D3(BJ)": 0.44}], "agreement": {"margin": 0.05, "all methods": {"on_each_member's_sign": {"agree": 6, "disagree": 0}, "on_each_pair's_order": {"agree": 14, "disagree": 0, "too_close_to_tell": 1}}, "PBE0-D3(BJ) against ωB97M-V": {"on_each_member's_sign": {"agree": 6, "disagree": 0}, "on_each_pair's_order": {"agree": 15, "disagree": 0}, "mean_difference": -0.04, "mean_absolute_difference_as_percent_of_the_mean_size": 1.9, "mean_absolute_difference_in_changes_between_members_as_percent_of_their_mean_size": 2.4}, "r²SCAN-D4 against ωB97M-V": {"on_each_member's_sign": {"agree": 6, "disagree": 0}, "on_each_pair's_order": {"agree": 14, "disagree": 0, "too_close_to_tell": 1}, "mean_difference": -0.197, "mean_absolute_difference_as_percent_of_the_mean_size": 9.3, "mean_absolute_difference_in_changes_between_members_as_percent_of_their_mean_size": 5.7}, "B2GP-PLYP-D3(BJ) against ωB97M-V": {"on_each_member's_sign": {"agree": 6, "disagree": 0}, "on_each_pair's_order": {"agree": 15, "disagree": 0}, "mean_difference": -0.0333, "mean_absolute_difference_as_percent_of_the_mean_size": 2.1, "mean_absolute_difference_in_changes_between_members_as_percent_of_their_mean_size": 2.9}, "CCSD(T) against ωB97M-V": {"on_each_member's_sign": {"agree": 2, "disagree": 0}, "on_each_pair's_order": {"agree": 1, "disagree": 0}, "mean_difference": -0.1, "mean_absolute_difference_as_percent_of_the_mean_size": 2.9, "mean_absolute_difference_in_changes_between_members_as_percent_of_their_mean_size": 2.1}}}]}